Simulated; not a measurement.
{"formula": "MgNiRh4Al2", "space_group": "P4/mmm", "property": "orbital make-up of the electronic states", "method": {"name": "r²SCAN, with Löwdin's projections of the states", "program": "our DFT code", "known_error": "In our tests on 61 crystals, our DFT code and VASP agreed within 0.05 eV on a centre and 1 point on a share nine times in ten, but another choice of orbitals often changes a share by 10 to 60% of itself, and typically moves a centre by 0.1 eV, or by 0.3 for an early metal's d and 0.7 for a metal's p."}, "notes": ["Our DFT code projects the states on free atoms' orbitals, made orthogonal by Löwdin's method, and our own script averages over energy, so counts and shares are approximate.", "A shell's centre is the mean energy of the middle 80% of its filled states, over all its element's atoms, and its marks are the means around their 10% and 90% points. Its count includes its share of the bonds, so a formally empty shell has one too.", "Energies are from the Fermi level, and states are counted down to −12 eV, or −17 for Al 3p. A shell may have gaps between its marks, so its centre is a mean and needn't be a level. Weight in a distant band can pull a mark far out, and the centre too.", "Densities of states are of both spins, and are converged to about 5%, except beside narrow peaks and in dips. Those at the Fermi level are averaged over about 0.1 eV, so beside a steep edge they take in its tail.", "The rest of the states lies in shells that aren't named, such as most elements' outer s, or in no orbital, as between the atoms. Most metals' empty p shells aren't projected on, so their neighbours' counts and shares take in part of that weight.", "The remaining notes are on the crystal's structure and ground state.", "r²SCAN can give a metal moments that are too large, or that the real one lacks, and can choose the wrong order."], "structure": {"cell": {"a": 4.222, "c": 5.975}, "sites": [["Mg", "1a", 0, 0, 0], ["Ni", "1d", 0.5, 0.5, 0.5], ["Rh", "4i", 0, 0.5, 0.2583], ["Al", "1b", 0, 0, 0.5], ["Al", "1c", 0.5, 0.5, 0]], "relaxed_in": "r²SCAN", "starting_structure": "a calculated one from the Open Quantum Materials Database"}, "values": {"filled_shells": {"Ni 3d": {"electrons_per_atom": 8.6, "centre_eV": -2.52, "lower_mark_eV": -4.4, "upper_mark_eV": -0.9}, "Rh 4d": {"electrons_per_atom": 8.5, "centre_eV": -2.69, "lower_mark_eV": -4.8, "upper_mark_eV": -1.0}, "Al 3p": {"electrons_per_atom": 2.2, "centre_eV": -3.71, "lower_mark_eV": -6.0, "upper_mark_eV": -1.0}}, "states_at_the_fermi_level_per_eV_per_atom": 0.28, "mean_states_per_eV_per_atom_in_ranges_from_the_fermi_level": {"−1.5 to 0 eV": 0.9, "−0.3 to 0 eV": 0.26, "0 to 0.3 eV": 0.51, "0 to 1.5 eV": 0.38}, "shares_at_the_fermi_level_percent": {"Rh 4d": 55, "Ni 3d": 24, "Al 3p": 11, "the rest": 11}, "states_at_the_fermi_level_per_eV_per_atom_of_its_element": {"Ni 3d": 0.52, "Rh 4d": 0.3, "Al 3p": 0.12}}, "ground_state": {"method": "r²SCAN", "program": "our DFT code", "energy_above_hull_meV_per_atom": 21, "magnetic_order": "ferromagnetic"}, "notes_on_the_results": {"notes": ["Within 1.5 eV of the Fermi level the density of states, per eV and atom and averaged over about 0.1 eV, is highest (1.71) at the lower end of that range. Within 1.5 eV of the Fermi level it is lowest (0.18) at +0.75 eV."]}, "run_times": {"this_property": ["Our DFT code, r²SCAN single point with density of states (8 atoms, 486 k-points, 2,816-point k-mesh for the density of states, spin-polarised): 27 s on 16 vCPUs (AMD EPYC)."]}}